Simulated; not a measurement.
{"formula": "Ta5AlB2", "space_group": "I4/mcm", "property": "electric field gradients and quadrupole couplings", "method": {"name": "r²SCAN", "program": "dft", "known_error": "In our tests on 74 crystals, 83 quadrupole couplings of various elements lay typically 10% from the measured ones, and within 25% four times in five, though small ones can be far off."}, "notes": ["The gradients are for atoms at rest. Vzz is the tensor's principal value of largest size. A coupling is the size of eQVzz/h, for the isotope's tabulated quadrupole moment Q (Stone, IAEA, INDC(NDS)-0833, 2021). A site's number counts its element's sites in the structure's order.", "Spin–orbit coupling is left out, which can move the gradients at and beside Ta. In our tests it moved some heavy elements' by next to nothing, and Bi's in Bi₂Se₃ by over half."], "caution": "Some of these results are doubtful; see the notes after them.", "structure": {"cell": {"a": 6.27, "c": 11.715}, "sites": [["Ta", "4c", 0, 0, 0], ["Ta", "16l", 0.1683, 0.6683, 0.1351], ["Al", "4a", 0, 0, 0.25], ["B", "8h", 0.3809, 0.8809, 0]], "relaxed_in": "r²SCAN", "starting_structure": "a calculated one from the Alexandria database"}, "values": {"sites": {"Ta1": {"Vzz_1e21_V_per_m2": 6.28, "asymmetry": 0.0, "isotope": "181Ta", "quadrupole_coupling_size_MHz": 481, "highest_NQR_line_MHz": 103}, "Ta2": {"Vzz_1e21_V_per_m2": -11.5, "asymmetry": 0.43, "isotope": "181Ta", "quadrupole_coupling_size_MHz": 884, "highest_NQR_line_MHz": 186}, "Al": {"Vzz_1e21_V_per_m2": 0.54, "asymmetry": 0.0, "Vzz_axis": "along c (towards a neighbouring Ta)", "isotope": "27Al", "quadrupole_coupling_size_MHz": 1.93, "highest_NQR_line_MHz": 0.578}, "B": {"Vzz_1e21_V_per_m2": 0.68, "asymmetry": 0.09, "isotope": "11B", "quadrupole_coupling_size_MHz": 0.664, "highest_NQR_line_MHz": 0.332}}}, "ground_state": {"method": "r²SCAN", "program": "dft", "energy_above_hull_meV_per_atom": 42, "magnetic_order": "none"}, "notes_on_the_results": {"notes": ["By Löwdin's projections, Al's p orbital along the axis of Vzz holds 0.87 electrons, and the two across it 0.91 each on average. These counts move charge from anions to cations, so they compare only between sites with like neighbours, and to about 0.03 electron. In our tests an imbalance of under 0.2 electron followed the gradient poorly.", "At Ta1, Ta2 and B, a coarser mesh of k-points may change the gradient by up to a quarter, or by 0.04 × 10²¹ V/m² where it is small."]}, "run_times": {"this_property": ["r²SCAN single point with electric field gradients (16 atoms, 800 k-points): 9 s on 16 vCPUs (AMD EPYC).", "r²SCAN single point with electric field gradients (16 atoms, 432 k-points): 9 s on 4 vCPUs (AMD EPYC).", "r²SCAN single point (16 atoms, 432 k-points): 29 s on 4 vCPUs (AMD EPYC).", "Together these used 4.9 vCPU-minutes."]}}